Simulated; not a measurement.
{"formula": "CsNiBr3", "space_group": "P6_3/mmc", "property": "band gap", "method": {"name": "HSE06, without phonons or spin–orbit coupling", "program": "dft", "known_error": "In our tests on 44 magnetic insulators of 3d metals, HSE06 missed the measured gap, mostly an edge of absorption, by 0.7 eV on average, and was usually too wide."}, "notes": ["Whether the gap is direct is judged in the zone of the magnetic cell, which is twice as large as the crystal's primitive cell and folds its bands.", "Excitations within a partly filled d shell can absorb light far below this gap.", "The remaining notes are on the crystal's structure and ground state.", "r²SCAN+U+rVV10 can choose the wrong magnetic order, or give one to a crystal that really has none."], "structure": {"cell": {"a": 7.453, "c": 6.225}, "sites": [["Cs", "2c", "1/3", "2/3", 0.25], ["Ni", "2a", 0, 0, 0], ["Br", "6h", 0.842, 0.684, 0.25]], "relaxed_in": "r²SCAN+U+rVV10 (U = 2.4 eV on Ni)", "starting_structure": "a measured one from the Crystallography Open Database"}, "values": {"band_gap_eV": 3.68, "gap_type": "direct", "least_direct_gap_eV": 3.68, "sizes_of_the_largest_moments_within_atomic_spheres_μB": {"Ni": 1.64}}, "ground_state": {"method": "r²SCAN+U+rVV10", "program": "dft", "energy_above_hull_meV_per_atom": 0, "band_gap_eV": 2.76, "magnetic_order": "antiferromagnetic"}, "run_times": {"this_property": ["HSE06 single point with band energies (20 atoms, 18 k-points, bands at 8 k-points, spin-polarised): 45 s on 32 vCPUs (AMD EPYC)."]}}